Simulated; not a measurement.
{"formula": "GaBr3", "space_group": "P2_1/c", "property": "relaxed structure and ground state", "method": {"name": "rVV10", "program": "VASP 6.6.1", "in_general": "The crystal is relaxed with density functional theory in VASP, a plane-wave PAW code, using rVV10, a nonlocal van der Waals functional, with spin. DFT starts from a learned potential's guess (PET-MAD or PET-OMat) where that lies near the starting structure, and from the starting structure too where the guess goes far. A few collinear magnetic orders are tried wherever a moment survives, and the relaxation keeps the starting symmetry unless such an order lowers it. All this is at 0 K, for perfectly ordered crystals, without zero-point energy, spin–orbit coupling or a Hubbard U. VASP gives the energies, forces and stresses, and our own optimiser moves the atoms and the cell, with the stress corrected for the finite cutoff."}, "structure": {"cell": {"a": 8.875, "b": 5.503, "c": 10.888, "beta": 107.53}, "sites": [["Ga", "4e", 0.2047, 0.0011, 0.0505], ["Br", "4e", 0.0006, 0.7329, 0.38], ["Br", "4e", 0.3346, 0.2387, 0.4492], ["Br", "4e", 0.3347, 0.7586, 0.7157]], "relaxed_in": "rVV10", "starting_structure": "a measured one from the Crystallography Open Database", "before_relaxation": {"space_group": "P2_1/c", "cell": {"a": 8.874, "b": 5.637, "c": 11.006, "beta": 107.81}, "sites": [["Ga", "4e", 0.2005, 0.0022, 0.0496], ["Br", "4e", 0.0014, 0.7233, 0.385], ["Br", "4e", 0.3276, 0.2485, 0.4531], ["Br", "4e", 0.3297, 0.7439, 0.7096]]}}, "values": {"volume_Å3_per_atom": 31.69, "density_g_per_cm3": 4.05, "formation_energy_eV_per_atom": -0.75, "band_gap_eV": 2.55, "least_direct_gap_eV": 2.56, "magnetic_order": "none"}, "measured": ["Measured at an unlisted temperature: a = 8.874 Å, b = 5.637 Å, c = 11.006 Å and β = 107.81° (Zeitschrift für Kristallographie 219, 88, 2004; COD 8103998). The relaxed volume is 3.3% smaller. In the measured cell, the relaxed fractional coordinates put every atom within 0.11 Å of its measured place. One Ga atom's 4 nearest Br in the measured crystal lie at a mean of 2.36 Å, and in the relaxed one the same atoms lie at a mean of 2.42 Å. Either the calculation or the measurement may be at fault, since published coordinates are often much less sure than the cell."], "notes_on_the_results": {"notes": ["Relaxed GaBr₃: space group P2_1/c, 16 atoms in the primitive cell, 31.69 Å³ per atom, 4.05 g/cm³", "Neighbours: Ga has 4 Br (1 at 2.31, 1 at 2.32 and 2 at 2.52 Å) [GaBr₄ tetrahedron, angles 93 to 123°]. Br1 has 2 Ga at 2.52 Å (87° apart). Br2 has 1 Ga at 2.32 Å. Br3 has 1 Ga at 2.31 Å. The shortest Ga–Ga distance is 3.46 Å.", "The strongest bonds, judged by their lengths, form separate Ga₂Br₆ groups, and the shortest contact between those is Br–Br at 3.74 Å.", "Formation energy: −0.750 eV per atom, from α-Ga (space group Cmce) and solid Br₂ (space group Cmce).", "Magnetism: no moments survive from a start with parallel spins.", "Band gap (rVV10): 2.55 eV, indirect, from a point near k = (0.42, 0.41, 0.16) to Γ. The least direct gap is 2.56 eV, at Γ. Here k is in the reciprocal axes of the conventional cell."]}, "run_times": {"this_calculation": ["VASP, rVV10 single point (16 atoms, 12 k-points, spin-polarised, light settings): 40 s on 32 vCPUs (AMD EPYC).", "The learned potential PET-OMat, finite-difference Hessian to precondition DFT's relaxation, 2 runs (16 atoms): 11 s each on 4 vCPUs (AMD EPYC).", "VASP, rVV10 relaxation, 2 runs (16 atoms): 2.0 min (48 k-points, 3 steps) and 4.3 min (12 k-points, 8 steps) on 32 vCPUs (AMD EPYC).", "VASP, rVV10 single point with band energies (16 atoms, 24 k-points, bands at 118 k-points): 3.5 min on 32 vCPUs (Intel Xeon).", "Together these used 5.6 vCPU-hours."]}}